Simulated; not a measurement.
{"formula": "RbPdI2Br6", "space_group": "P1", "property": "band gap", "method": {"name": "HSE06, without phonons or spin–orbit coupling", "program": "dft", "known_error": "In our one test on a magnet of a 4d or 5d metal HSE06's gap was about 2 eV wider than the measured one, and in 44 magnetic insulators of 3d metals it missed by 0.7 eV on average."}, "notes": ["Whether the gap is direct is judged in the zone of the magnetic cell, which is twice as large as the crystal's primitive cell and folds its bands.", "HSE06 with spin–orbit coupling isn't set up here for magnets.", "Spin–orbit coupling, which is left out, may change this gap.", "The remaining notes are on the crystal's structure and ground state.", "r²SCAN+rVV10 can choose the wrong magnetic order, or give one to a crystal that really has none."], "caution": "The crystal's structure or ground state is in some doubt; see the notes after the results.", "values": {"band_gap_eV": 1.07, "gap_type": "indirect", "least_direct_gap_eV": 1.27, "band_gap_with_spin_orbit_eV": null, "sizes_of_the_largest_moments_within_atomic_spheres_μB": {"Pd": 0.48, "Br": 0.12}}, "structure": {"cell": {"a": 7.144, "b": 8.412, "c": 8.588, "alpha": 91.64, "beta": 112.58, "gamma": 125.72}, "sites": [["Rb", "1a", 0, 0, 0], ["Pd", "1a", 0.0941, 0.6131, 0.6901], ["I", "1a", 0.7469, 0.8568, 0.3278], ["I", "1a", 0.7768, 0.4379, 0.0737], ["Br", "1a", 0.117, 0.9192, 0.6452], ["Br", "1a", 0.1241, 0.3463, 0.7667], ["Br", "1a", 0.4289, 0.7438, 0.5977], ["Br", "1a", 0.4362, 0.8688, 0.0327], ["Br", "1a", 0.7085, 0.3466, 0.3551], ["Br", "1a", 0.7153, 0.4766, 0.7464]], "relaxed_in": "r²SCAN+rVV10", "starting_structure": "a calculated one from the Alexandria database"}, "ground_state": {"method": "r²SCAN+rVV10", "program": "dft", "energy_above_hull_meV_per_atom": 103, "band_gap_eV": 0.36, "band_gap_with_spin_orbit_eV": 0.32, "magnetic_order": "antiferromagnetic", "kind_of_order_is_decided_in_this_method": false}, "notes_on_the_results": {"notes": ["The remaining notes are on the crystal's structure and ground state.", "The crystal's relaxation moved far from the starting structure."]}, "run_times": {"this_property": ["HSE06 single point with band energies (20 atoms, 12 k-points, bands at 11 k-points, spin-polarised): 63 s on 32 vCPUs (AMD EPYC)."]}}